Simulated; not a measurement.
{"step": "SiBr2Cl2* → SiBrCl2* + Br*", "face": "tetragonal WSi₂(112)", "about": "Part of a network of reactions for the thermal atomic layer deposition of WSi2 on itself. The slab was cut from the crystal at rev-vdW-DF2's lattice (a = 3.226, c = 7.858 Å), and is 8.4 Å thick, with its lowest 57% of atoms held and Si outermost. In rev-vdW-DF2 it had the lowest surface energy of 19 endings of 9 low-index faces that aren't polar, each in its smallest cell, at chemical potentials midway between those of the film's equilibria with its two neighbouring solids. In rev-vdW-DF2's tests of this slab with Cl, CO and an adatom, a finer k-mesh than the energies' moved an energy of adsorption by up to 0.005 eV (0.3%), a wider cell (where the site was the same) by 0.04 eV (2.4%), and more held layers by 0.09 eV (5.5%), where the percentages are of those energies' mean size. Its outer atoms shift off their symmetric places, in patterns that lie within 0.02 eV a cell of one another. The film is taken to be this form of the crystal, though it may grow in another, or be amorphous.", "method": "Plane-wave PAW DFT in our DFT code. rev-vdW-DF2 made the structures and vibrations, from starts that learned potentials proposed, and r²SCAN+rVV10, optB88-vdW and RPBE are single points on those structures. optB88-vdW is close kin to rev-vdW-DF2, so their agreement shows little, and RPBE has no dispersion, so it binds large fragments too weakly. A star marks what is adsorbed. Each fragment is alone in its cell on a clean face, where a film that grows is crowded and rough. Energies are electronic, with no zero-point energy unless they say so. The slab is W24Si60, with its lowest 48 atoms held, in a cell of 1.24 nm² by 27.5 Å, with a dipole correction. Its k-mesh is 2×2 shifted for structures and 3×3 for energies, which are extrapolated from a Gaussian smearing of 0.2 eV. Each energy had a search for lower electronic states. rev-vdW-DF2's also tested for a magnet, and the other methods have spin only where it found one. Wavenumbers are with the slab held still, so by the reduced mass the stretch of a bond to one of its atoms is too low, by up to about half where that atom is much the lighter. Reactants and products are each at their lowest found, and apart, from runs that aren't among those timed here. For a metal complex that any cycle doses, a whole silane, H2, O2, O3 and N2O, that is only among the forms in which it lands from the gas. Free molecules and solids were relaxed in rev-vdW-DF2 too, in cells and meshes of their own, and each method has one cutoff for them and the slab. Atoms count as bonded within 1.22 times the sum of their covalent radii plus 0.1 Å, and hollows of different stacking aren't told apart.", "search": "The learned potential PET-MAD began 18 scans and 40 guesses with the bonds half made, and refined the lowest, which it also tried at 24 other places. Another learned potential climbed from 32 copies of the lowest tops. DFT tried 2 of the lowest paths, and a lower one may exist. Moves between sites and conformers are taken to be faster than the step. One calculator jumped between all these structures, which is the likely cause of any warning on its trajectory's energy.", "known_errors": ["Against 15 barriers of small molecules on Ru, Rh, Ir and NiAl, derived from measurements (three are those of functionals that match molecular beams, one of them RPBE), the mean absolute error was 0.41 eV (46% of the mean size) in rev-vdW-DF2, 0.50 (55%) in r²SCAN+rVV10, 0.35 (39%) in optB88-vdW and 0.16 (18%) in RPBE. On average rev-vdW-DF2 put the 7 from the gas 0.56 eV (77%) too low, the 5 splittings on the surface 0.29 eV (31%) too low and the 3 recombinations 0.28 eV (22%) too high. In rev-vdW-DF2, 29 differences between them of over 0.2 eV (0.87 on average) were 58% off, and 86% had the right sign. So rev-vdW-DF2 missed our pass mark (0.2 eV and 25%, with differences under 50% off and 85% right in sign). RPBE met it. Trends between faces are barely tested. No measured case had a halogen, a precursor or a large ligand, or was on Mo or a silicide.", "A random 162 steps were searched again on PET-MAD alone, about three times as hard and from another seed. In rev-vdW-DF2 its top was over 0.1 eV lower (about 14% of a typical barrier) in 24, and that much higher in 11. Only 10 of the lower ones were converged saddles that lead to the products, and those were at most 0.5 eV lower.", "As a test of the program alone, VASP made r²SCAN+rVV10 single points on the same structures for 1099 steps of smaller fragments without spin. Its barriers differed from our DFT code's by a mean 0.004 eV (0.6% of their mean size), and by at most 0.03."], "outcome": "The top is a saddle that was converged on DFT's forces, with a negative curvature along its mode. DFT relaxations from its two sides gave the structures before and after it. Those could stop at 0.05 eV/Å, so either may be a shelf and no true minimum.", "top_above_the_reactants_eV": {"rev-vdW-DF2": 0.35, "r²SCAN+rVV10": 0.46, "optB88-vdW": 0.36, "RPBE": 0.58, "range": "0.23 eV, 53% of their mean size (0.11 eV without RPBE)"}, "top_above_the_free_molecule_eV": {"rev-vdW-DF2": -0.13, "r²SCAN+rVV10": -0.03, "optB88-vdW": -0.24, "RPBE": 0.84, "range": "1.08 eV, 348% of their mean size (0.21 eV without RPBE)", "signs": "differ, but only by RPBE's"}, "reaction_energy_eV": {"rev-vdW-DF2": -1.62, "r²SCAN+rVV10": -1.76, "optB88-vdW": -1.62, "RPBE": -1.55, "range": "0.21 eV, 13% of their mean size (0.14 eV without RPBE)", "signs": "agree"}, "rates": {"about": "By transition-state theory, at kT/h over the highest in free energy of the top and the two sides, with no tunnelling, diffusion or count of equivalent paths. Where two fragments meet, a constant is per site, and is to be multiplied by both coverages. The adsorbate's atoms vibrate harmonically on a rigid slab, with imaginary modes and those under 50 cm⁻¹ raised to that, which understates the entropy of what is loosely bound.", "°C": [200, 300, 400], "forward": {"rev-vdW-DF2_zero_point_change_to_the_top_eV": -0.02, "rev-vdW-DF2_prefactor_over_the_top_at_300_°C_per_s": "2.3e+12", "log10_rate_constant_per_s": {"rev-vdW-DF2": [8.8, 9.5, 9.9], "r²SCAN+rVV10": [7.6, 8.5, 9.1], "optB88-vdW": [8.8, 9.4, 9.9], "RPBE": [6.3, 7.4, 8.2], "range": [2.5, 2.1, 1.7], "range_without_RPBE": [1.2, 1.0, 0.8]}}, "backward": {"rev-vdW-DF2_zero_point_change_to_the_top_eV": -0.01, "rev-vdW-DF2_prefactor_over_the_top_at_300_°C_per_s": "1.7e+12", "log10_rate_constant_per_s": {"rev-vdW-DF2": [-8.7, -5.0, -2.4], "r²SCAN+rVV10": [-11.3, -7.2, -4.3], "optB88-vdW": [-8.7, -5.0, -2.5], "RPBE": [-10.4, -6.4, -3.7], "range": [2.6, 2.2, 1.9], "range_without_RPBE": [2.6, 2.2, 1.9]}}, "from_the_gas": {"about": "Of an ideal gas that is trapped at every collision, and then either leaves or takes this step, on 15 sites a nm².", "collisions_per_site_and_s_at_10_Pa": [5000.0, 4600.0, 4200.0], "log10_chance_per_collision": {"rev-vdW-DF2": [-3.6, -3.6, -3.6], "r²SCAN+rVV10": [-4.7, -4.5, -4.4], "optB88-vdW": [-2.4, -2.7, -2.8], "RPBE": [-14.0, -12.2, -11.0], "range": [11.6, 9.5, 8.2], "range_without_RPBE": [2.3, 1.8, 1.6]}}}, "in_rev-vdW-DF2": {"apart": {"SiBr2Cl2*": "no bond to the slab", "Br*": "Br to 1 Si", "SiBrCl2*": "Si to 1 Si"}, "along_the_path": {"before": {"eV_against_the_top_on_the_structures_mesh": -0.34, "parting_Si2–Br5_Å": 2.21, "bonded": "no bond to the slab"}, "top": {"eV_against_the_top_on_the_structures_mesh": 0.0, "parting_Si2–Br5_Å": 2.29, "bonded": "Si to 1 Si"}, "after": {"eV_against_the_top_on_the_structures_mesh": -1.87, "parting_Si2–Br5_Å": 4.63, "bonded": "Si to 1 Si; Br to 1 Si"}}, "at_the_top": {"bonds_to_the_slab_Å": {"Si2–Si(s)": [2.86]}, "own_bonds_Å": {"Cl1–Si2": 2.09, "Si2–Cl3": 2.08, "Si2–Br4": 2.29, "Si2–Br5": 2.29}, "bader_charge_e": -0.28, "bader_charges_e": {"Cl1": -0.72, "Si2": 2.38, "Cl3": -0.73, "Br4": -0.61, "Br5": -0.61}, "work_function_eV": {"clean": 4.63, "with_it": 5.44}, "largest_move_of_a_slab_atom_Å": 0.16, "wavenumbers_cm-1": "73i 15 22 23 42 61 91 101 122 169 176 253 411 458 508", "structure_Å": "Cl1 0.00 0.00 5.07; Si2 -0.20 -0.22 3.00; Cl3 -1.55 -1.80 2.93; Br4 1.96 -0.80 2.56; Br5 -1.08 1.85 2.59; Si(s) -0.36 -0.38 0.15"}}, "notes": ["SiBr2Cl2* is taken as it lands from the gas, with no full bond from its Si to the slab. A form with one may be much lower, and may be the one in which it lands on another face.", "In RPBE the reactant lies above the free molecule at this structure, so that method's rates here mean little."], "run_times": ["a search for a fragment's poses with the learned potential PET-MAD (89 atoms): 511 s on 16 vCPUs (Intel Xeon).", "a search for a step's saddles with the learned potential PET-MAD (89 atoms): 784 s on 16 vCPUs (AMD EPYC).", "rev-vdW-DF2 search for a saddle and its ends in our DFT code, with the learned potential PET-MAD choosing the steps (89 atoms): 1,502 s on 16 vCPUs (Intel Xeon).", "rev-vdW-DF2 relaxation of a slab in our DFT code (84 atoms): 26 s on 16 vCPUs (AMD EPYC).", "rev-vdW-DF2 single point on a slab in our DFT code, with a search for lower electronic states, 3 runs (84 to 89 atoms): 15 to 298 s each on 16 vCPUs (AMD EPYC).", "r²SCAN+rVV10 single point on a slab in our DFT code, with a search for lower electronic states, 2 runs (84 to 89 atoms): 90 to 92 s each on 16 vCPUs (AMD EPYC).", "optB88-vdW single point on a slab in our DFT code, with a search for lower electronic states, 2 runs (84 to 89 atoms): 30 to 36 s each on 16 vCPUs (AMD EPYC).", "RPBE single point on a slab in our DFT code, with a search for lower electronic states, 2 runs (84 to 89 atoms): 35 to 39 s each on 16 vCPUs (AMD EPYC, Intel Xeon).", "searches for saddles and their ends with a learned potential, and not DFT (89 atoms): 22 s on one shared H100.", "rev-vdW-DF2 force constants of an adsorbate by finite differences in our DFT code (89 atoms): 897 s on 16 vCPUs (Intel Xeon)."]}